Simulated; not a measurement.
{"formula": "Sn(BF4)2", "space_group": "C2/m", "property": "Bader charges", "method": {"name": "r²SCAN+rVV10, with Bader's analysis of the density", "program": "our DFT code", "known_error": "In our tests on over 100 crystals, our DFT code's and VASP's mean charges of an element differed by 0.01 e in the median, and by about 0.3 e at most, in perchlorates, where our DFT code's match a calculation with all the electrons."}, "notes": ["A Bader charge is not an oxidation state: in a salt it's usually smaller, and in an alloy it also counts how the atoms share the space.", "Our own script averages the atoms' charges, and gives any maximum of the density on a bond between two like atoms of a non-metal or metalloid to those atoms.", "The values leave out spin–orbit coupling.", "The remaining notes are on the crystal's structure and ground state.", "The gap of a halide in r²SCAN+rVV10 is typically 25 to 35% too narrow, by our tests."], "structure": {"cell": {"a": 9.381, "b": 4.92, "c": 6.024, "beta": 113.25}, "sites": [["Sn", "2a", 0, 0, 0], ["B", "4i", 0.2057, 0, 0.6922], ["F", "4i", 0.1634, 0, 0.4424], ["F", "4i", 0.3686, 0, 0.8103], ["F", "8j", 0.1459, 0.2293, 0.7634]], "relaxed_in": "r²SCAN+rVV10", "starting_structure": "a calculated one from the Alexandria database"}, "values": {"mean_charges_e": {"Sn": 1.76, "B": 2.52, "F": -0.85}, "mean_basin_volumes_Å3": {"Sn": 18.5, "B": 1.0, "F": 13.3}}, "ground_state": {"method": "r²SCAN+rVV10", "program": "our DFT code", "energy_above_hull_meV_per_atom": 0, "magnetic_order": "none"}, "run_times": {"this_property": ["Our DFT code, r²SCAN+rVV10 single point with Bader charges (11 atoms, 360 k-points): 10 s on 16 vCPUs (AMD EPYC)."]}}